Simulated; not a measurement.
{"formula": "Li2Ba2SbAs", "space_group": "P-6m2", "property": "point defect", "of": {"defect": "Sb vacancy"}, "method": {"name": "HSE06 supercell at one k-point, with the atoms held where r²SCAN+rVV10 left them after a search in PBEsol, and corrected for its size", "program": "VASP 6.6.1, with our DFT code for the band gap and the permittivities, and pydefect 0.10.1 for the correction", "known_error": "Seven anion vacancies' levels were 0.5 eV from measured ones on average."}, "notes": ["Charges from +3 to +1 were calculated, in a supercell of 48 atoms whose images lie 9.5 Å apart. There, at one mean-value k-point, away from Γ, VASP relaxed seven defect structures with PBEsol, and then, with r²SCAN+rVV10, the best at each charge that the defect held. A relaxation stops, often at its first step in the second functional, once it is predicted to gain under 4 meV more in the first or 8 meV in the second, and that gain is counted. One that runs out of steps may have up to 50 meV left. The size correction (after Kumagai and Oba) uses a static permittivity of 17 to 29 by axis.", "A shallow level's depth isn't the hybrid's own, since the model takes its mass and permittivity from the study in r²SCAN.", "The remaining notes are on the crystal's structure and ground state.", "Without spin–orbit coupling, a narrow gap in r²SCAN+rVV10 of a compound of Sb, Te, Hg or Tl can be too wide as well as too narrow.", "With spin–orbit coupling a gap in r²SCAN+rVV10 is usually too narrow, so it needn't be nearer the real one than the gap without."], "caution": "Some of these results are doubtful; see the notes after them.", "values": {"host_band_gap_eV": 1.34, "stable_charges": [2, 1, 0], "further_charges_may_be_stable": true, "transition_levels": [{"charges": "+2/+1", "above_valence_band_eV": 0.42, "below_conduction_band_eV": 0.92}, {"charges": "+1/0", "above_valence_band_eV": 1.33, "below_conduction_band_eV": 0.01, "kind": "shallow donor"}]}, "structure": {"cell": {"a": 4.76, "c": 8.955}, "sites": [["Li", "1a", 0, 0, 0], ["Li", "1d", "1/3", "2/3", 0.5], ["Ba", "2i", "2/3", "1/3", 0.2402], ["Sb", "1b", 0, 0, 0.5], ["As", "1c", "1/3", "2/3", 0]], "relaxed_in": "r²SCAN+rVV10", "starting_structure": "a calculated one from the Open Quantum Materials Database"}, "ground_state": {"method": "r²SCAN+rVV10", "program": "our DFT code", "energy_above_hull_meV_per_atom": 14, "magnetic_order": "none"}, "notes_on_the_results": {"notes": ["VASP then ran HSE06 on three of the defect's structures and on the perfect cell, with the atoms held. Those are the states that were stable in r²SCAN or might become so, and the hybrid hasn't tested any other charge. The valence-band top is the perfect cell's highest level, moved by r²SCAN's step from its k-point to the true top, and the gap of 1.3 eV is HSE06's by our DFT code. These values leave out spin–orbit coupling, which narrows the ground state's gap by 0.16 eV.", "As the Fermi level rises through the gap, the defect's charge goes from +2 to +1, then 0. (+2/+1) lies 0.42 eV above the valence-band top and 0.92 eV below the conduction-band bottom. (+1/0) is shallow: no supercell had that charge, and a hydrogen-like model with a calculated band mass of 0.39 free-electron masses binds it by roughly 0.013 eV. No negative state was found to be stable in the gap.", "Counting from the valence-band top, the study from r²SCAN+rVV10's energies, in the same gap, has (+2/+1) at 0.38 eV; (+1/0) shallow, about 0.013 eV from the conduction-band bottom by a hydrogen-like model.", "At a charge of +2, with one unpaired electron, its 3 nearest Li (at first 2.75 Å away) move about 0.15 Å outwards. At a charge of +1, its 3 nearest Li (at first 2.75 Å away) move by under 0.05 Å on average.", "No run was made at a charge of 0, so a deeper state there isn't ruled out. No run was made at a negative charge, since the search stops where PBEsol shows no level of the defect's own for more electrons, so such a state isn't ruled out."]}, "run_times": {"this_property": ["Our DFT code, r²SCAN single point, 2 runs (6 atoms): 8 s (75 k-points) and 16 s (320 k-points) on 4 vCPUs (Intel Xeon).", "Our DFT code, r²SCAN single point with band energies, 3 runs (6 atoms): from 9 s (75 k-points, bands at 18 k-points) to 17 s (75 k-points, bands at 56 k-points) on 4 vCPUs (Intel Xeon), summing to 39 s.", "Our DFT code, HSE06 single point with band energies (6 atoms, 108 k-points, bands at 1 k-point): 53 s on 16 vCPUs (Intel Xeon).", "Our DFT code, r²SCAN DFPT Γ-point phonons, permittivity and Born charges with their ground state (6 atoms, 196 k-points, further k-points of its own for the field's response): 49 s on 16 vCPUs (Intel Xeon).", "pydefect, finite-size charge corrections, 13 runs: 2 to 4 s each on 4 vCPUs, summing to 33 s.", "Its runs, timed or not, include those on the perfect crystal, and the semilocal search for the defect's structures."]}}